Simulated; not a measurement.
{"formula": "Li4FeSiO6", "space_group": "C2", "property": "effective masses", "method": {"name": "r²SCAN+U without spin–orbit coupling or phonons, as the bare bands' conductivity masses, averaged over each edge's carriers at 300 K", "program": "The DFT code and BoltzTraP2 26.3.1"}, "notes": ["A carrier's mass is the harmonic mean over directions.", "The distance to the next band is the least at one k-point, among the states within 0.1 eV of the edge.", "The moments are held in their order, which a real crystal may have lost at 300 K. Another order, even of nearly the same energy, can halve or double a heavy mass.", "These masses can depend strongly on the U, and with the same U two codes differed by a quarter in one of our tests. Real carriers in such a crystal may hop as small polarons, which are left out.", "The remaining notes are on the crystal's structure and ground state.", "In our tests on oxides, the gap in r²SCAN with a U missed measured ones by 0.5 eV on average, and was about as often too wide as too narrow.", "r²SCAN+U can choose the wrong magnetic order, or give one to a crystal that really has none."], "caution": "Some of these results are doubtful; see the notes after them.", "structure": {"cell": {"a": 4.825, "b": 8.33, "c": 4.953, "beta": 109.49}, "sites": [["Li", "2a", 0, 0, 0], ["Li", "2a", 0, 0.3221, 0], ["Li", "2a", 0, 0.6681, 0], ["Li", "2b", 0, 0.1627, 0.5], ["Fe", "2b", 0, 0.8297, 0.5], ["Si", "2b", 0, 0.4942, 0.5], ["O", "4c", 0.2092, 0.6543, 0.7189], ["O", "4c", 0.2345, 0.4834, 0.2856], ["O", "4c", 0.2439, 0.348, 0.719]], "relaxed_in": "r²SCAN+U (U = 2.5 eV on Fe)", "starting_structure": "a calculated one from the Open Quantum Materials Database"}, "values": {"electron_mass_mₑ": 10, "electron_masses_by_direction_mₑ": {"along b": 8.1, "at 10° from [101]": 11, "at 9° from [10−1]": 14}, "electron_density_of_states_mass_mₑ": 12, "effective_density_of_conduction_states_at_300_K_per_cm3": 1e+21, "distance_to_the_next_conduction_band_of_its_spin_eV": 0.04, "hole_mass_mₑ": 5.6, "hole_masses_by_direction_mₑ": {"at 3° from a": 2.8, "along b": 7.2, "at 3° from the normal to the ab plane": 29}, "hole_density_of_states_mass_mₑ": 8.2, "effective_density_of_valence_states_at_300_K_per_cm3": 5.8e+20, "distance_to_the_next_valence_band_of_its_spin_eV": 0.53}, "ground_state": {"method": "r²SCAN+U", "program": "dft", "energy_above_hull_meV_per_atom": 42, "magnetic_order": "antiferromagnetic", "kind_of_order_is_decided_in_this_method": false}, "notes_on_the_results": {"notes": ["The magnetic cell is twice as large as the crystal's primitive cell. That folds the bands, so the next band can be the same one, brought from another wavevector.", "The remaining notes are on the crystal's structure and ground state.", "The magnetic order is undecided, since the lowest states are too close to rank with confidence.", "The gap depends on the order: in r²SCAN+U and on the same k-points, another state, with a net moment of 2.0 μB per formula unit, has a gap that is 0.18 eV narrower."], "on_the_method": {"known_error": "We have no test on magnets or on bands as narrow as its electrons' and holes', whose masses depend strongly on the functional and the U, and whose real carriers often hop as small polarons."}}, "run_times": {"this_property": ["r²SCAN+U single point with band energies, 5 runs (24 atoms, 256 k-points, spin-polarised): from 15 s (bands at 1 k-point) to 2.6 min (bands at 320 k-points) on 16 vCPUs, summing to 6.5 min.", "BoltzTraP2, band interpolation and Boltzmann transport (24 atoms, 10 bands, 334 irreducible k-points): 8 s on 4 vCPUs (Intel Xeon).", "Together these used 1.8 vCPU-hours."]}}